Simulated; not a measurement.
{"formula": "LiCa3OsO6", "space_group": "R-3c", "property": "sound speeds, the Debye temperature, and rough estimates of the thermal conductivity", "method": {"name": "Christoffel's equation for sound, starting from the crystal as relaxed in r²SCAN", "program": "dft", "run_in": "r²SCAN", "by_quantity": ["Debye temperature, longitudinal speed of sound, transverse speed of sound: r²SCAN, from the elastic constants"], "in_general": "The elastic constants, from strained cells in the ground state's own method, give the speeds and the Debye temperature. Cahill's model gives the conductivity of a glass, and Slack's formula a rough one for the crystal, with no scattering calculated and the anharmonicity guessed from Poisson's ratio. In our test on 51 measured crystals, with r²SCAN's elastic constants, Slack's was typically off by a factor of 2.6, either way. The ground state's own program gives the stresses. Our own scripts fit the elastic constants to them, and apply the published formulas."}, "values": {"longitudinal_sound_speed_of_a_polycrystal_in_km/s": 6.14, "shear_sound_speed_of_a_polycrystal_in_km/s": 3.46, "Debye_mean_of_the_sound_speeds_in_km/s": 3.84, "highest_sound_speed_in_any_direction_in_km/s": 6.51, "lowest_sound_speed_in_any_direction_in_km/s": 3.15, "acoustic_impedance_of_a_polycrystal_in_MRayl": 31.7, "Debye_temperature_from_the_elastic_constants_in_K": 499, "least_lattice_thermal_conductivity_at_300_K_by_Cahill's_model_in_W/(m_K)": 1.16, "lattice_thermal_conductivity_at_300_K_by_Slack's_formula_in_W/(m_K)": 5.8}, "structure": {"cell": {"a": 9.254, "c": 10.748}, "sites": [["Li", "6a", 0, 0, 0.25], ["Ca", "18e", 0.3542, 0, 0.25], ["Os", "6b", 0, 0, 0], ["O", "36f", 0.0288, 0.1847, 0.3937]], "relaxed_in": "r²SCAN", "starting_structure": "a measured one from the Crystallography Open Database"}, "notes_on_the_results": {"notes": ["Sound, from the elastic constants by the DFT code's r²SCAN: in a polycrystal 6.14 km/s lengthwise and 3.46 in shear, from a bulk modulus of 112 GPa, a shear modulus of 62.0 GPa and a density of 5.17 g/cm³. Its acoustic impedance is 31.7 MRayl.", "The three waves' speeds in km/s are 6.07, 3.57 and 3.15 along a; 6.51, 3.56 and 3.56 along c. Over all directions they range from 3.15 to 6.51.", "Debye temperature: 499 K, from a mean speed of 3.84 km/s, which is over the single crystal's directions and weights the slowest waves most.", "Cahill's model gives 1.16 W/(m K) at 300 K for the conductivity that its lattice would have as a glass, which is roughly the least that it could have.", "Slack's formula gives 5.8 W/(m K) at 300 K, for 22 atoms in the primitive cell and a Grüneisen parameter of 1.58, which is only guessed from Poisson's ratio, 0.27. No scattering of phonons was calculated."]}, "run_times": {"this_calculation": ["r²SCAN relaxation in a fixed cell for the elastic constants, 4 runs (22 atoms, 108 k-points, spin-polarised, 4 steps): 26 to 53 s each on 16 vCPUs, summing to 2.5 min.", "r²SCAN relaxation in a fixed cell for the elastic constants (22 atoms, 108 k-points, spin-polarised, 3 steps): 38 s on 4 vCPUs (AMD EPYC 9R45).", "Together these used 42 vCPU-minutes."]}}